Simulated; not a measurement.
{"formula": "CuIrO4", "space_group": "I4_1md", "property": "magnetic ground state among collinear orders", "method": {"name": "r²SCAN", "program": "The DFT code, and the DFT code for spin–orbit coupling, in r²SCAN's locally collinear form", "known_error": "On oxides and halides that come out as metals without a U in our tests, it told rightly whether a magnet has a net moment or is an antiferromagnet in 25 of 44, and gave moments to 32 of 38 that have no magnetic order. Its competing phases and elements may have used one too. Put on one zero, their energies agreed within 0.13 meV per atom in nine of ten, but about one magnetic run in fifty ended in another state."}, "notes": ["The moments are spins alone, and a site's is that within a sphere whose radius is about 0.4 of its atom's shortest bond. That holds only a third to three quarters of a 4d or 5d ion's spin.", "A label such as O1 counts that element's sites, in the structure's order.", "The values with spin–orbit coupling rest on a further run, with no atom moved and the spins started along c. All the others leave it out.", "r²SCAN binds monovalent Cu in oxides too weakly against divalent Cu and the metal, by about 0.1 eV for each Cu atom in our test against measurement. So it makes Cu₂O unstable against CuO and Cu, though the real one is stable.", "Without a U, r²SCAN can turn an insulating oxide or halide with moments into a metal.", "The magnetic orders were compared without spin–orbit coupling, which is strong on Ir, and can change which is lowest.", "r²SCAN can give a metal moments that are too large, or that the real one lacks, and can choose the wrong order."], "caution": "Some of these results are doubtful; see the notes after them.", "values": {"magnetic_order": "antiferromagnetic", "kind_of_order_is_decided_in_this_method": true, "net_moment_μB_per_formula_unit": 0.0, "site_moments_μB": {"Cu": [0.74, -0.74], "Ir": [0.42, -0.42], "O1": [0.07, -0.07], "O2": [0.16, -0.16]}, "with_spin_orbit": {"sizes_of_spin_moments_μB": {"Cu": 0.77, "Ir": 0.31, "O": {"from": 0.08, "to": 0.14}}}, "without_it_on_the_same_k_points": {"sizes_of_spin_moments_μB": {"Cu": 0.77, "Ir": 0.44, "O": {"from": 0.07, "to": 0.17}}}, "list_of_orders": [{"order": "the ground state's order (spins opposed in all of the Cu–Ir pairs at 3.45 Å, all of the Cu–Cu pairs at 3.49 Å and none at 5.41 Å)", "energy_meV_per_magnetic_atom": -21}, {"order": "spins opposed in 3/4 of the Cu–Cu pairs at 3.49 Å and half at 5.41 Å (0.5 μB on Cu and no moment on Ir)", "energy_meV_per_magnetic_atom": -6.8}, {"order": "spins opposed in half of the Cu–Cu pairs at 3.49 Å and all at 5.41 Å (0.5 μB on Cu and no moment on Ir)", "energy_meV_per_magnetic_atom": -4.3}, {"order": "parallel spins (0.3 μB on Cu and no moment on Ir)", "energy_meV_per_magnetic_atom": 0}]}, "structure": {"cell": {"a": 6.303, "c": 6.137}, "sites": [["Cu", "4a", 0, 0, 0], ["Ir", "4a", 0, 0, 0.4867], ["O", "8b", 0, 0.1964, 0.7351], ["O", "8b", 0, 0.1948, 0.2436]], "relaxed_in": "r²SCAN", "starting_structure": "a calculated one from the Alexandria database"}, "ground_state": {"method": "r²SCAN", "program": "The DFT code, and the DFT code for spin–orbit coupling, in r²SCAN's locally collinear form", "energy_above_hull_meV_per_atom": 11}, "notes_on_the_results": {"notes": ["By their coarse meshes of k-points, the list's energies can be several meV off.", "Spins are parallel out to 3.15 Å, and opposed in all of the Cu–Ir pairs at 3.47 Å and in all of the Cu–Cu pairs at 3.51 Å. The spins form alternating (110) layers, 2.2 Å apart.", "This is the lowest state found from 11 collinear starts. The list's distances and energies, per Cu or Ir atom, are from rougher runs with fewer k-points, on the structure relaxed from parallel spins. With the two compared states relaxed and with the full k-points, this state lies 36 meV per Cu or Ir atom below parallel spins. The list leaves out further states, from +1.7 up.", "Spin–orbit coupling takes the ground state's density of states at the Fermi level from 0.24 to 0.32 per eV per atom.", "With spin–orbit coupling, Ir's spin density can point many ways within each atom, and r²SCAN has no unique form for that. The run with it takes the locally collinear form, which follows the spin's direction at each point. The gap and Ir's spin can depend strongly on that choice, and on the code. The projected form, which is the DFT code's default and takes only the spin along one axis, tends to give narrower gaps, and the multicollinear form wider ones. None is known to be the most accurate.", "The integral of the spin density's size, whatever its direction, is 1.80 μB per formula unit with the coupling and 2.06 without it."]}}